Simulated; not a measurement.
{"formula": "Mo3Si", "space_group": "Pm-3n", "property": "the elastic constants, and the bulk, shear and Young's moduli", "method": {"name": "small strains, starting from the crystal as relaxed in optB86b-vdW", "program": "VASP 6.6.1", "run_in": "optB86b-vdW", "as_run": ["VASP strained the relaxed crystal, in optB86b-vdW."], "in_general": "The cell is strained slightly along each independent direction, its atoms are relaxed, and the elastic constants are read from the stresses, in the ground state's own method and magnetic order. The moduli are Hill's means for a dense polycrystal at 0 K. They say how a perfect crystal gives at first, and nothing of when it yields or breaks. Our DFT code, VASP or ABINIT gives the forces and stresses, and our own scripts fit the constants to them. Outside our DFT code they also relax the atoms, and they correct VASP's stress for its cutoff."}, "notes": ["VASP strained the relaxed crystal, in optB86b-vdW."], "values": {"bulk_modulus_in_GPa": 258, "shear_modulus_in_GPa": 132, "Young's_modulus_in_GPa": 338}, "structure": {"cell": {"a": 4.888}, "sites": [["Mo", "6c", 0.25, 0, 0.5], ["Si", "2a", 0, 0, 0]], "relaxed_in": "optB86b-vdW", "starting_structure": "a measured one from the Crystallography Open Database"}, "notes_on_the_results": {"notes": ["Elastic constants in GPa (atoms relaxed under strains of about 2%): C₁₁ = 483, C₁₂ = 145, C₄₄ = 112.", "A polycrystal, by Hill's mean: bulk modulus 258 GPa, shear modulus 132 GPa, Young's modulus 338 GPa, Poisson's ratio 0.28."]}, "run_times": {"this_calculation": ["The learned potential PET-OMat, finite-difference Hessian to precondition DFT's relaxation, 2 runs (8 atoms): 10 s each on 4 vCPUs (AMD EPYC).", "VASP, optB86b-vdW relaxation in a fixed cell for the elastic constants, 2 runs (8 atoms, 14×14×14 k-mesh, 3 steps): 12 to 17 min each on 16 vCPUs.", "Together these used 7.7 vCPU-hours."]}}